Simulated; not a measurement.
{"material": "amorphous Si₈₀B₂₀ oxide", "family": "silicate glasses and oxynitrides", "design": {"base": "Si", "second": "B", "second_percent": 20, "third": null, "third_percent": 0, "fourth": null, "fourth_percent": 0, "nitrogen": 0}, "nominal_atomic_percent": {"B": 6.9, "O": 65.52, "Si": 27.59}, "method": "One cell of this glass, which learned potentials quenched from the melt and DFT then relaxed. One cell's values scatter about the glass's. Springs kept the hot anions from pairing. So fast a quench leaves more disorder than a real glass has, and the composition may really crystallise or unmix. VASP then calculated the cells in r²SCAN+rVV10 at one k-point, without spin. A learned potential proposes how the ions follow a strain or a field, and directions in which it slides are pinned. That can leave one cell's modulus a fifth too high. The moduli are Voigt's averages, an upper bound. Neighbours are counted within 1.32 times the cation's usual distance to its three nearest anions, and their means are over the cations. The mean bond length averages each kind of bond's median. The formation energy is from the elements' crystals and molecules, with no correction. The electrons' responses are plain r²SCAN's. The spectrum is of independent electrons on a finer mesh, with the empty bands raised by HSE06's shift. Tauc's line is fitted where α is 30,000 to 200,000 per cm, and no gap is given where it ends well below the cells' lowest transitions. The index is at 633 nm, from ε∞ in a finite field, with that spectrum's dispersion.", "check_against_measurements": {"summary": "Against measurements on dense films and bulk glasses of oxides and oxynitrides, this method's mean error, and its root-mean-square error in a change, were: density 1% low and 5% (45 cases); Young's modulus 18% low and 21% (29 cases); index 1% high and 3% (34 cases); dielectric constant κ 3% low and 37% (76 cases); Tauc gap 13% low and 23% (31 cases, and 1 with no value). Over amorphous materials of all sorts, they were 1% high and 2% for 50 bond lengths, and 1% high and 13% for 53 coordination numbers. No formation energy or thermal conductivity was compared.", "properties": {"density": {"bar": "met", "least_change_taken_as_resolved": "12%"}, "Young's modulus": {"bar": "missed, with an error in a change of 21% (23% among films), against a bar of 11% and 64% for predicting no change", "least_change_taken_as_resolved": "26%"}, "refractive index": {"bar": "missed, with an error in a change of 4.1% among films, against a bar of 3.5% and 19% for predicting no change", "least_change_taken_as_resolved": "7%"}, "dielectric constant κ": {"bar": "missed, with an error in a change of 37% (45% among films), against a bar of 15% and 90% for predicting no change", "least_change_taken_as_resolved": "45%"}, "Tauc gap": {"bar": "missed, with an error in a change of 23%, against a bar of 9% and 39% for predicting no change", "least_change_taken_as_resolved": "26%"}, "mean bond length": {"bar": "missed, with an error in a change of 2.7% among films, against a bar of 2% and 22% for predicting no change", "least_change_taken_as_resolved": "4%"}, "mean coordination number": {"bar": "missed, with an error in a change of 13% (15% among films), against a bar of 10% and 69% for predicting no change", "least_change_taken_as_resolved": "17%"}}}, "atoms_in_the_cell": {"B": 6, "O": 65, "Si": 28}, "density_g_per_cm3": 2.22, "youngs_modulus_gpa": 53.901, "mean_coordination": 3.794, "mean_bond_length_angstrom": 1.581, "formation_energy_ev_per_atom": -2.899, "static_dielectric_constant": 3.836, "refractive_index": 1.475, "tauc_gap_ev": 8.276, "bulk_modulus_gpa": 36.94, "shear_modulus_gpa": 21.444, "electronic_dielectric_constant": 2.155, "hse06_gap_between_levels_at_gamma_ev": 7.108, "failures": [], "structure_from_the_learned_potential": {"cubic_cell_side_angstrom": 11.255, "positions_angstrom": {"B": [[8.573, 8.058, 3.529], [0.594, 5.796, 1.079], [5.188, 3.504, 8.838], [3.135, 1.192, 0.247], [8.831, 1.169, 2.289], [0.178, 7.379, 5.396]], "O": [[9.697, 10.492, 10.262], [4.154, 4.191, 0.888], [8.768, 2.53, 2.323], [0.269, 8.779, 1.759], [6.934, 5.156, 6.885], [1.734, 1.66, 8.56], [7.914, 1.086, 9.929], [1.931, 2.937, 4.591], [0.082, 10.746, 3.4], [2.581, 8.649, 0.635], [10.266, 1.04, 7.801], [3.665, 8.313, 6.479], [3.388, 6.204, 10.884], [6.158, 0.74, 6.842], [8.916, 0.472, 3.448], [4.787, 4.76, 9.175], [3.964, 6.197, 2.545], [2.879, 0.692, 3.489], [10.07, 10.764, 5.651], [0.654, 6.8, 0.151], [10.228, 6.742, 5.527], [6.112, 9.347, 6.397], [0.216, 8.274, 4.375], [5.738, 5.238, 4.379], [6.294, 2.957, 1.796], [8.865, 0.52, 1.102], [8.706, 6.861, 0.256], [10.74, 9.762, 7.958], [9.162, 7.157, 2.798], [4.844, 9.191, 10.874], [4.95, 3.021, 7.596], [6.532, 2.993, 5.481], [1.227, 7.124, 6.243], [2.298, 9.366, 3.406], [4.245, 1.568, 0.941], [8.031, 4.985, 1.92], [2.274, 4.217, 9.556], [8.347, 4.912, 4.756], [2.18, 2.124, 11.16], [9.537, 4.789, 7.069], [4.093, 2.992, 3.182], [8.042, 3.399, 11.131], [6.031, 10.239, 8.818], [8.04, 8.923, 4.2], [0.426, 2.967, 6.767], [4.282, 10.18, 2.016], [10.854, 1.771, 4.572], [7.251, 10.136, 11.176], [10.947, 4.381, 4.772], [10.626, 5.397, 1.547], [5.848, 2.742, 9.777], [4.401, 10.223, 4.703], [2.978, 11.134, 11.18], [11.242, 2.929, 9.504], [3.392, 6.011, 5.291], [8.172, 5.776, 9.157], [4.149, 1.796, 5.507], [6.911, 7.923, 9.845], [9.539, 7.992, 9.367], [5.128, 7.751, 4.383], [8.007, 3.277, 8.478], [0.569, 9.085, 10.286], [2.966, 6.323, 8.081], [1.755, 5.231, 1.524], [8.248, 10.548, 7.49]], "Si": [[0.192, 2.083, 8.082], [3.339, 5.438, 9.416], [9.8, 10.854, 7.219], [6.257, 9.371, 10.154], [10.275, 0.306, 4.286], [8.32, 7.143, 9.973], [3.491, 10.448, 3.403], [3.328, 5.544, 1.157], [8.435, 11.199, 10.938], [3.701, 9.807, 0.549], [4.514, 6.274, 4.108], [1.026, 8.355, 0.383], [10.454, 9.307, 9.479], [5.475, 2.113, 6.36], [4.699, 2.924, 1.696], [6.64, 10.54, 7.349], [7.779, 3.469, 1.465], [9.766, 5.2, 5.515], [8.159, 4.783, 7.907], [3.248, 2.095, 4.217], [0.431, 3.001, 5.162], [2.814, 6.921, 6.549], [9.15, 6.081, 1.579], [4.852, 8.892, 5.506], [0.706, 9.283, 3.238], [7.465, 2.617, 9.845], [6.857, 4.586, 5.344], [1.619, 2.765, 9.793]]}}, "structure_relaxed_by_dft": {"cubic_cell_side_angstrom": 11.225, "positions_angstrom": {"B": [[8.559, 8.079, 3.554], [0.573, 5.753, 1.084], [5.19, 3.508, 8.832], [3.07, 1.158, 0.256], [8.787, 1.202, 2.316], [0.153, 7.369, 5.391]], "O": [[9.716, 10.494, 10.28], [4.142, 4.172, 0.875], [8.763, 2.567, 2.326], [0.256, 8.684, 1.749], [6.928, 5.151, 6.86], [1.705, 1.645, 8.539], [7.879, 1.066, 9.924], [1.967, 2.987, 4.544], [0.018, 10.699, 3.316], [2.577, 8.568, 0.662], [10.21, 1.08, 7.782], [3.646, 8.295, 6.471], [3.374, 6.192, 10.86], [6.148, 0.727, 6.824], [8.859, 0.53, 3.496], [4.803, 4.777, 9.146], [3.939, 6.177, 2.544], [2.859, 0.696, 3.482], [10.108, 10.764, 5.638], [0.638, 6.732, 0.124], [10.174, 6.725, 5.525], [6.111, 9.301, 6.382], [0.179, 8.263, 4.371], [5.711, 5.212, 4.368], [6.298, 2.902, 1.708], [8.796, 0.522, 1.145], [8.702, 6.866, 0.246], [10.748, 9.783, 7.953], [9.083, 7.158, 2.805], [4.82, 9.177, 10.842], [4.948, 3.002, 7.598], [6.525, 2.974, 5.473], [1.206, 7.119, 6.233], [2.263, 9.349, 3.408], [4.209, 1.544, 0.902], [7.958, 5.002, 1.893], [2.314, 4.176, 9.543], [8.323, 4.888, 4.716], [2.107, 2.089, 11.147], [9.523, 4.724, 7.023], [4.144, 2.954, 3.156], [8.088, 3.399, 11.081], [6.038, 10.205, 8.8], [8.091, 8.97, 4.239], [0.45, 2.96, 6.711], [4.267, 10.131, 2.025], [10.901, 1.766, 4.496], [7.26, 10.063, 11.148], [10.928, 4.386, 4.723], [10.571, 5.392, 1.579], [5.843, 2.757, 9.789], [4.377, 10.197, 4.705], [2.898, 11.063, 11.191], [11.206, 2.98, 9.45], [3.367, 5.996, 5.282], [8.201, 5.755, 9.117], [4.134, 1.795, 5.502], [6.866, 7.865, 9.814], [9.487, 8.024, 9.324], [5.112, 7.727, 4.375], [7.977, 3.25, 8.44], [0.587, 9.03, 10.253], [2.942, 6.302, 8.062], [1.74, 5.198, 1.531], [8.247, 10.508, 7.457]], "Si": [[0.183, 2.111, 8.042], [3.342, 5.426, 9.393], [9.794, 10.849, 7.196], [6.241, 9.325, 10.13], [10.256, 0.321, 4.258], [8.301, 7.127, 9.933], [3.466, 10.419, 3.404], [3.312, 5.52, 1.156], [8.418, 11.162, 10.941], [3.671, 9.75, 0.563], [4.489, 6.252, 4.1], [1.024, 8.28, 0.375], [10.442, 9.309, 9.464], [5.462, 2.102, 6.355], [4.7, 2.89, 1.65], [6.638, 10.501, 7.328], [7.772, 3.475, 1.438], [9.738, 5.177, 5.479], [8.153, 4.755, 7.874], [3.261, 2.1, 4.194], [0.463, 3.014, 5.105], [2.79, 6.907, 6.538], [9.099, 6.089, 1.585], [4.837, 8.867, 5.502], [0.673, 9.243, 3.216], [7.458, 2.605, 9.824], [6.839, 4.566, 5.323], [1.602, 2.753, 9.772]]}}, "run_times": ["melt and quench on the learned potential PET-MAD-S 1.6 (with VASP's single points, to correct its pressure), 6 runs (96 to 104 atoms): 5,919 to 7,232 s each on 4 vCPUs (AMD EPYC).", "r²SCAN+rVV10 relaxation in VASP, 6 runs (96 to 104 atoms): 268 to 739 s each on 16 vCPUs (AMD EPYC, Intel Xeon).", "r²SCAN response to a field in VASP, 4 runs (96 to 104 atoms): 901 to 1,893 s each on 16 vCPUs (AMD EPYC).", "r²SCAN+rVV10 force constants in VASP, 4 runs (96 to 104 atoms): 588 to 1,192 s each on 16 vCPUs (AMD EPYC).", "r²SCAN+rVV10 elastic constants in VASP, 6 runs (96 to 104 atoms): 375 to 1,231 s each on 16 vCPUs (AMD EPYC).", "HSE06 levels in VASP, 4 runs (96 to 104 atoms): 109 to 190 s each on 16 vCPUs (AMD EPYC).", "r²SCAN optical spectrum in VASP, 4 runs (96 to 104 atoms): 371 to 761 s each on 16 vCPUs (AMD EPYC).", "r²SCAN response to a field in VASP (again, by damped steps, as the Born charges had missed their sum rule), 2 runs (99 to 104 atoms): 1,239 to 1,521 s each on 16 vCPUs (AMD EPYC, Intel Xeon)."]}